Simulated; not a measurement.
{"reaction": "ZrCp2(OtBu)2 → ZrCp2(OH)(OtBu) + Me2C=CH2", "what": "Loss of an alkene from OtBu in bis(tert-butoxo)bis(cyclopentadienyl)zirconium, in the gas", "ligands": {"Cp": "cyclopentadienyl", "OtBu": "tert-butoxo", "OH": "hydroxo"}, "about": "Each species is calculated as one uncharged molecule in vacuum, in its lowest form found, whatever its form in a real solid, liquid or vapour. Molecules are chosen to fill series, and some have never been made.", "series": ["Loss of an alkene from OtBu in MCp2(OtBu)2, in the gas"], "method": {"program": "The DFT code, in Gaussian basis sets, with all electrons and scalar relativity (X2C).", "structures": "Shapes, conformers and spins were searched with the learned potential OrbMol-v2. The lowest few of each spin were then relaxed in PBE0-D3(BJ), which also gave the harmonic vibrations. That used x2c-TZVPPall on C and H, and the energies' basis on other atoms.", "energies": "Single points on those structures, each with a search for lower electronic states, in x2c-TZVPPall (quadruple zeta from K on) with added diffuse functions, and with no counterpoise correction. Open shells are unrestricted, and so is a singlet where that lowers it. Each species has the spin that is lowest in ωB97M-V, which is the main method. ωB97M(2) is a double hybrid.", "thermal_terms": "An ideal gas at 1 bar, of rigid rotors with PBE0-D3(BJ)'s unscaled harmonic vibrations. The entropy of modes under about 100 cm⁻¹ is damped by Grimme's formula. Only one conformer counts, so entropies and free energies of floppy molecules are rough. All the methods share these terms, and the spin–orbit shift.", "charges_and_bond_orders": "Intrinsic charges and spin populations come from the DFT code's own form of intrinsic atomic orbitals, and bond orders are Wiberg–Mayer indices in similar orbitals.", "spin_orbit_coupling": "Its shift is that of self-consistent two-component PBE0, in a triple-zeta basis with spin–orbit core potentials on heavy atoms. A light degenerate radical has its first-order lowering instead, and a free F, Cl or Br atom has its hydride's shift plus that lowering (an atom's from the DFT code's built-in PBE atom)."}, "check_against_measurements": "This kind of step is unchecked, as the check had no such case. On 16 measured enthalpies of reductive elimination (of H2, CH4, SiH4 or a halogen, mostly from groups 13 and 14), ωB97M-V is off by a mean of 11 kJ/mol (3.7%), and passes the marks that were set beforehand.", "check_of_the_search": "Of 139 random reactions that were searched again, with 2.5 times the effort and other random starts, 0 of 263 species and 2 of 32 saddles came out over 4 kJ/mol lower. The largest fall in a barrier was 41 kJ/mol (13%). The reaction enthalpies moved by a mean of 0.1 kJ/mol (0.04%). That leaves out 1 whose repeat hadn't ended.", "products_less_reactants": {"enthalpy_at_298_K_kJ_per_mol": {"ωB97M-V": 74.1, "PBE0-D3(BJ)": 78.3, "r²SCAN-D4": 72.0, "ωB97M(2)": 76.6}, "agreement": "The 4 values agree on its sign. They span 6 kJ/mol, or 8% of ωB97M-V's.", "its_parts_kJ_per_mol": {"ωB97M-V electronic energy": 83.8, "spin–orbit shift": 0.0, "PBE0-D3(BJ) zero-point energy": -11.1, "heating to 298 K": 1.4}, "PBE0-D3(BJ)_entropy_at_298_K_J_per_mol_K": 187, "ωB97M-V_Gibbs_energy_at_1_bar_kJ_per_mol": {"298 K": 18, "500 K": -23, "700 K": -64}, "D3(BJ)_dispersion's_part_of_PBE0's_value_kJ_per_mol": 23.5}, "barrier": {"path": "One step, in the reactant's spin, in which a hydrogen moves from the alkyl group's second carbon to the ligand's donor atom, whose bond to that group breaks. No other mechanism was searched, and one may be faster.", "search": "It's the lowest found in 48 tries with the learned potential OrbMol-v2, refined in PBE0-D3(BJ). It was followed downhill to both sides in PBE0-D3(BJ) too.", "check_against_measurements": "This kind of step is unchecked, as the check had no such case. A check on 9 measured activation energies (of β-hydride elimination from alkyls of B, Al and Ga, and of the decay of SiH4, Si2H6 and GeH4) missed its marks, as only 5 gave a saddle in PBE0. With ωB97M-V added for such saddles, 9 of the same cases give one, and ωB97M-V is off by a mean of 10 kJ/mol (6.3%), and most on Si2H6, whose saddle lies under its products. Its changes between like molecules are 83% off, and too few are clear for a verdict.", "from_the_separate_reactants_to_the_saddle_without_tunnelling": {"enthalpy_at_298_K_kJ_per_mol": {"ωB97M-V": 252.0, "PBE0-D3(BJ)": 245.4, "r²SCAN-D4": 225.7, "ωB97M(2)": 250.3}, "agreement": "The 4 values agree on its sign. They span 26 kJ/mol, or 10% of ωB97M-V's.", "its_parts_kJ_per_mol": {"ωB97M-V electronic energy": 270.8, "spin–orbit shift": 0.0, "PBE0-D3(BJ) zero-point energy": -18.7, "heating to 298 K": -0.1}, "PBE0-D3(BJ)_entropy_at_298_K_J_per_mol_K": -5, "ωB97M-V_Gibbs_energy_at_1_bar_kJ_per_mol": {"298 K": 253, "500 K": 253, "700 K": 253}, "D3(BJ)_dispersion's_part_of_PBE0's_value_kJ_per_mol": -5.9}, "saddle_in_PBE0-D3(BJ)": {"imaginary_wavenumber_cm⁻¹": 1568, "breaking": [{"bond": "C–H", "length_Å": 1.263, "order": 0.5}, {"bond": "O–C", "length_Å": 2.122, "order": 0.27}], "forming": [{"bond": "O–H", "length_Å": 1.399, "order": 0.27}], "moving_hydrogen's_intrinsic_charge_e": 0.33, "centre's_intrinsic_charge_e": 1.43, "atoms_Å": "Zr 0.000 0.000 0.000; C 0.636 2.479 0.362; C 0.229 1.998 1.617; C -1.144 1.696 1.546; C -1.596 2.033 0.247; C -0.499 2.511 -0.481; H 1.640 2.756 0.081; H 0.870 1.818 2.465; H -1.748 1.299 2.348; H -2.605 1.929 -0.123; H -0.516 2.835 -1.510; C -2.369 -0.998 0.309; C -1.485 -1.871 0.970; C -0.685 -2.498 -0.009; C -1.065 -2.002 -1.265; C -2.102 -1.063 -1.074; H -3.117 -0.381 0.781; H -1.418 -2.025 2.036; H 0.113 -3.197 0.184; H -0.617 -2.268 -2.209; H -2.602 -0.501 -1.847; C 2.057 1.707 -3.117; C 1.283 0.395 -3.020; C 2.111 -0.736 -3.623; C -0.040 0.518 -3.769; O 1.047 0.100 -1.674; H 3.005 1.628 -2.582; H 2.273 1.961 -4.157; H 1.484 2.523 -2.676; H 1.583 -1.686 -3.520; H 2.307 -0.563 -4.684; H 3.070 -0.818 -3.108; H -0.593 -0.421 -3.726; H -0.657 1.299 -3.321; H 0.125 0.771 -4.819; C 3.195 -2.278 -0.110; C 3.413 -1.164 0.842; C 3.491 -1.413 2.233; C 3.859 0.133 0.282; O 1.378 -0.652 1.153; H 2.644 -1.947 -0.988; H 2.681 -3.111 0.366; H 4.183 -2.629 -0.432; H 3.542 -2.447 2.554; H 2.280 -1.064 2.140; H 4.028 -0.693 2.841; H 3.278 0.397 -0.600; H 3.800 0.927 1.024; H 4.910 0.017 -0.012"}}, "rates": {"method": "Transition-state theory for this one path, with no tunnelling or recrossing. It's capped where the step or its reverse would outrun the collisions of hard spheres 5 Å across. It's the forward rate alone, in the high-pressure limit, so a small molecule at a reactor's pressure can be far slower, and a surface far faster. The rates aren't checked against measurements, and an error of 10 kJ/mol changes one 8-fold at 300 °C. The methods share their entropies, whose error can be tenfold too, and isn't in the spread.", "200 °C": {"log10_of_the_rate_per_s": {"ωB97M-V": -15.0, "PBE0-D3(BJ)": -14.3, "r²SCAN-D4": -12.1, "ωB97M(2)": -14.8}, "spread_across_methods_in_powers_of_ten": 2.9, "in_ωB97M-V": {"set_by": "the saddle", "ΔH_kJ_per_mol": 253, "log10_of_the_prefactor_of_exp(−ΔH/RT)_per_s": 12.9}}, "300 °C": {"log10_of_the_rate_per_s": {"ωB97M-V": -10.0, "PBE0-D3(BJ)": -9.4, "r²SCAN-D4": -7.6, "ωB97M(2)": -9.9}, "spread_across_methods_in_powers_of_ten": 2.4, "in_ωB97M-V": {"set_by": "the saddle", "ΔH_kJ_per_mol": 253, "log10_of_the_prefactor_of_exp(−ΔH/RT)_per_s": 13.0}}, "400 °C": {"log10_of_the_rate_per_s": {"ωB97M-V": -6.5, "PBE0-D3(BJ)": -6.0, "r²SCAN-D4": -4.5, "ωB97M(2)": -6.4}, "spread_across_methods_in_powers_of_ten": 2.0, "in_ωB97M-V": {"set_by": "the saddle", "ΔH_kJ_per_mol": 253, "log10_of_the_prefactor_of_exp(−ΔH/RT)_per_s": 13.1}}}, "species": [{"species": "ZrCp2(OtBu)2", "name": "bis(tert-butoxo)bis(cyclopentadienyl)zirconium", "formula": "C18H28O2Zr", "spin": "singlet", "starts_relaxed": {"by the learned potential": 48, "by DFT, until clearly higher": 2}, "in_PBE0-D3(BJ)": {"bonds_to_the_centre": [{"ligand": "Cp", "count": 2, "binds": "by 5 of its 5 possible donor atoms", "distances_Å": {"Zr–C": [2.565, 2.572, 2.574, 2.577, 2.583]}, "sum_of_those_bonds'_orders": 1.05, "ligand's_intrinsic_charge_e": -0.36}, {"ligand": "OtBu", "count": 2, "distances_Å": {"Zr–O": 1.931}, "bond_order": 0.97, "relaxed_force_constant_N_per_m": 329, "ligand's_intrinsic_charge_e": -0.36}], "angles_degrees": {"Cp–Zr–Cp": [125], "Cp–Zr–O": [107], "O–Zr–O": [100]}, "centre's_charge_e": {"intrinsic": 1.44, "Bader": 2.39}, "dipole_moment_D": 0.34, "highest_filled_level_eV": -6.09, "orbital_gap_eV": 5.81, "zero_point_energy_kJ_per_mol": 1101.4, "entropy_at_298_K_J_per_mol_K": 681, "strongest_harmonic_infrared_bands_[cm⁻¹,km/mol]": [[808, 363], [1061, 404], [1227, 394], [1250, 321], [3132, 279]], "atoms_Å": "Zr 0.000 0.000 0.000; C 0.531 2.516 0.066; C 0.427 2.121 1.411; C -0.904 1.738 1.655; C -1.637 1.932 0.459; C -0.751 2.410 -0.518; H 1.434 2.822 -0.438; H 1.241 2.059 2.114; H -1.299 1.382 2.594; H -2.690 1.743 0.321; H -1.000 2.630 -1.545; C -2.091 -1.145 0.967; C -1.007 -1.970 1.306; C -0.493 -2.525 0.111; C -1.264 -2.044 -0.957; C -2.240 -1.171 -0.440; H -2.700 -0.584 1.657; H -0.620 -2.137 2.299; H 0.359 -3.183 0.032; H -1.100 -2.261 -2.001; H -2.983 -0.636 -1.013; C 1.735 1.446 -3.381; C 0.894 0.188 -3.194; C 1.684 -1.041 -3.629; C -0.400 0.296 -3.992; O 0.585 0.053 -1.840; H 2.642 1.382 -2.777; H 2.023 1.577 -4.426; H 1.174 2.328 -3.067; H 1.090 -1.944 -3.477; H 1.959 -0.981 -4.684; H 2.595 -1.129 -3.035; H -1.011 -0.597 -3.848; H -0.977 1.162 -3.660; H -0.198 0.406 -5.059; C 3.633 -1.563 0.125; C 2.872 -1.001 1.321; C 2.603 -2.099 2.343; C 3.666 0.130 1.964; O 1.656 -0.491 0.867; H 3.802 -0.775 -0.611; H 3.051 -2.354 -0.352; H 4.599 -1.973 0.427; H 2.032 -2.911 1.889; H 2.027 -1.698 3.180; H 3.536 -2.512 2.732; H 3.819 0.936 1.244; H 3.123 0.532 2.822; H 4.642 -0.218 2.309"}}, {"species": "ZrCp2(OH)(OtBu)", "name": "(tert-butoxo)bis(cyclopentadienyl)(hydroxo)zirconium", "formula": "C14H20O2Zr", "spin": "singlet", "starts_relaxed": {"by the learned potential": 40, "by DFT, until clearly higher": 2}, "in_PBE0-D3(BJ)": {"bonds_to_the_centre": [{"ligand": "Cp", "count": 1, "binds": "by 5 of its 5 possible donor atoms", "distances_Å": {"Zr–C": [2.551, 2.554, 2.556, 2.558, 2.57]}, "sum_of_those_bonds'_orders": 1.1, "ligand's_intrinsic_charge_e": -0.33}, {"ligand": "Cp", "count": 1, "binds": "by 5 of its 5 possible donor atoms", "distances_Å": {"Zr–C": [2.541, 2.558, 2.568, 2.573, 2.578]}, "sum_of_those_bonds'_orders": 1.08, "ligand's_intrinsic_charge_e": -0.35}, {"ligand": "OH", "count": 1, "distances_Å": {"Zr–O": 1.994}, "bond_order": 0.91, "relaxed_force_constant_N_per_m": 255, "ligand's_intrinsic_charge_e": -0.43}, {"ligand": "OtBu", "count": 1, "distances_Å": {"Zr–O": 1.931}, "bond_order": 0.98, "relaxed_force_constant_N_per_m": 327, "ligand's_intrinsic_charge_e": -0.35}], "angles_degrees": {"Cp–Zr–Cp": [127], "Cp–Zr–O": [103, 106, 107, 108], "O–Zr–O": [102]}, "centre's_charge_e": {"intrinsic": 1.46, "Bader": 2.37}, "dipole_moment_D": 1.46, "highest_filled_level_eV": -6.29, "orbital_gap_eV": 5.99, "zero_point_energy_kJ_per_mol": 807.0, "entropy_at_298_K_J_per_mol_K": 578, "strongest_harmonic_infrared_bands_[cm⁻¹,km/mol]": [[529, 288], [812, 355], [1069, 306], [1238, 360], [3133, 114]], "atoms_Å": "Zr 0.000 0.000 0.000; C 0.434 2.464 0.499; C 1.680 1.825 0.617; C 1.623 0.958 1.730; C 0.347 1.077 2.308; C -0.397 1.995 1.545; H 0.162 3.188 -0.253; H 2.522 1.953 -0.046; H 2.408 0.295 2.058; H -0.023 0.501 3.140; H -1.418 2.291 1.730; C -0.980 0.995 -2.123; C -1.970 1.180 -1.127; C -2.454 -0.082 -0.755; C -1.778 -1.054 -1.532; C -0.891 -0.385 -2.388; H -0.417 1.774 -2.614; H -2.289 2.126 -0.719; H -3.193 -0.279 0.007; H -1.919 -2.123 -1.478; H -0.210 -0.852 -3.081; O -0.592 -1.401 1.290; H -1.140 -2.142 1.044; C 3.849 -1.209 -0.417; C 2.719 -1.239 -1.440; C 3.021 -0.282 -2.588; C 2.526 -2.655 -1.968; O 1.535 -0.841 -0.816; H 3.607 -1.862 0.423; H 3.991 -0.196 -0.036; H 4.789 -1.544 -0.859; H 3.131 0.737 -2.212; H 2.209 -0.292 -3.316; H 3.945 -0.560 -3.100; H 2.280 -3.328 -1.146; H 1.706 -2.681 -2.688; H 3.429 -3.021 -2.461"}}, {"species": "Me2C=CH2", "name": "isobutene", "formula": "C4H8", "smiles": "C=C(C)C", "spin": "singlet"}], "run_times": ["search over shapes, conformers and spins, with the learned potential OrbMol-v2, 3 runs (12 to 49 atoms): 18 to 1,337 s each on 4 vCPUs (AMD EPYC, Intel Xeon).", "PBE0-D3(BJ) relaxations and vibrations, in the DFT code (49 atoms): 1,103 s on 32 vCPUs (AMD EPYC).", "single points in four functionals, with PBE0's charges and bond orders, in the DFT code, 2 runs (49 atoms): 407 to 746 s each on 32 vCPUs (AMD EPYC, Intel Xeon).", "PBE0-D3(BJ) relaxations and vibrations, in the DFT code (37 atoms): 1,032 s on 16 vCPUs (AMD EPYC).", "single points in four functionals, with PBE0's charges and bond orders, in the DFT code (37 atoms): 489 s on 16 vCPUs (AMD EPYC).", "PBE0-D3(BJ) relaxations and vibrations, in the DFT code (12 atoms): 16 s on 4 vCPUs (AMD EPYC).", "single points in four functionals, with PBE0's charges and bond orders, in the DFT code (12 atoms): 53 s on 4 vCPUs (AMD EPYC).", "PBE0 single points without and with spin–orbit coupling, in the DFT code, 3 runs (37 to 49 atoms): 57 to 74 s each on 16 vCPUs (AMD EPYC).", "PBE0 single points without and with spin–orbit coupling, in the DFT code (12 atoms): 4 s on 4 vCPUs (AMD EPYC).", "search for the saddle point, with the learned potential OrbMol-v2 (49 atoms): 2,499 s on 4 vCPUs (AMD EPYC).", "PBE0-D3(BJ) saddle search and vibrations, in the DFT code (49 atoms): 1,828 s on 32 vCPUs (AMD EPYC)."]}